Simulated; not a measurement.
{"formula": "K2RaU2O7", "space_group": "I4/mmm", "property": "effective masses", "method": {"name": "r²SCAN+U without spin–orbit coupling or phonons, as the bare bands' conductivity masses, averaged over each edge's carriers at 300 K", "program": "The DFT code and BoltzTraP2 26.3.1"}, "notes": ["A carrier's mass is the harmonic mean over directions.", "The distance to the next band is the least at one k-point, among the states within 0.1 eV of the edge.", "The moments are held in their order, which a real crystal may have lost at 300 K. Another order, even of nearly the same energy, can halve or double a heavy mass.", "Values are capped at 50 mₑ. A heavier mass is only rough, and the interpolation's noise can make it far too light.", "These masses can depend strongly on the U, and with the same U two codes differed by a quarter in one of our tests. Real carriers in such a crystal may hop as small polarons, which are left out.", "In reality an actinide's 5f bands are much changed by spin–orbit coupling and by correlation, which are left out, so the figures for any edge that is made of them are only a rough guide.", "The remaining notes are on the crystal's structure and ground state.", "Nearly all the compounds of Ra from which the hull is built are copies of like elements' compounds, so a missing competing phase is likelier than usual.", "The ground state's moments on uranium are the spins alone, without the orbital moments that spin–orbit coupling brings. The real moments on uranium, and their order, may be quite different, or they may vanish.", "In our tests on UO₂, CeO₂ and CeF₃, the gap in r²SCAN+U was about 1 to 3 eV too narrow (against the measured gaps in Chen and Kaltsoyannis, J. Phys. Chem. C 126, 11426, 2022; Lukens et al., Chemical Science, 2023; and Itoh et al., Journal of Luminescence, 2009).", "With spin–orbit coupling a gap in r²SCAN+U is usually too narrow, so it needn't be nearer the real one than the gap without.", "r²SCAN+U can choose the wrong magnetic order, or give one to a crystal that really has none."], "caution": "Some of these results are doubtful; see the notes after them.", "values": {"electron_mass_mₑ": 4.0, "electron_masses_by_direction_mₑ": {"in the ab plane": 2.6, "along c": "over 50"}, "electron_density_of_states_mass_mₑ": 9.6, "effective_density_of_conduction_states_at_300_K_per_cm3": 7.4e+20, "distance_to_the_next_conduction_band_of_its_spin_eV": 0.0, "hole_mass_mₑ": "over 50", "hole_masses_by_direction_mₑ": {"in the ab plane": "over 50", "along c": "over 50"}, "hole_density_of_states_mass_mₑ": 38, "effective_density_of_valence_states_at_300_K_per_cm3": 5.8e+21, "distance_to_the_next_valence_band_of_its_spin_eV": 0.0}, "structure": {"cell": {"a": 4.393, "c": 22.238}, "sites": [["K", "4e", 0, 0, 0.1929], ["Ra", "2a", 0, 0, 0], ["U", "4e", 0, 0, 0.3998], ["O", "2b", 0, 0, 0.5], ["O", "4e", 0, 0, 0.3113], ["O", "8g", 0, 0.5, 0.0922]], "relaxed_in": "r²SCAN+U (U = 1 eV on uranium)", "starting_structure": "a guess, made by putting other elements into another crystal's structure, with its cell estimated from like compounds, by learned potentials and a fit to DFT's volumes"}, "ground_state": {"method": "r²SCAN+U", "program": "dft", "energy_above_hull_meV_per_atom": 0, "magnetic_order": "antiferromagnetic"}, "notes_on_the_results": {"notes": ["Electrons: 2.65 mₑ in the ab plane and 1100 along c, with a harmonic mean of 3.97. Their density-of-states mass, with all bands and valleys, is 9.56 mₑ. At the edge's own wavevector, the next band of its spin lies 0.01 eV higher. Among the states within 0.1 eV of the edge, that vertical distance falls to zero.", "Holes: 200 mₑ in the ab plane and over 100000 along c, with a harmonic mean of 300. Their density-of-states mass, with all bands and valleys, is 37.5 mₑ. Two bands of one spin meet at the edge, to within 5 meV.", "The magnetic cell is twice as large as the crystal's primitive cell. That folds the bands, so the next band can be the same one, brought from another wavevector."], "on_the_method": {"known_error": "We have no test on magnets or on bands as narrow as its electrons' and holes', whose masses depend strongly on the functional and the U, and whose real carriers often hop as small polarons."}}, "run_times": {"this_property": ["r²SCAN+U single point with band energies, 5 runs (24 atoms, 100 k-points, spin-polarised): from 27 s (bands at 35 k-points) to 4.2 min (bands at 320 k-points) on 16 vCPUs, summing to 10 min.", "BoltzTraP2, band interpolation and Boltzmann transport (24 atoms, 22 bands, 379 irreducible k-points): 7 s on 4 vCPUs (AMD EPYC).", "Together these used 2.7 vCPU-hours."]}}